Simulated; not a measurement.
{"material": "amorphous Al₀.₇Ti₀.₃O₁.₆₅ on 4H-SiC", "family": "amorphous insulators on GaN and silicon carbide", "design": {"channel": "4H-SiC", "host": "Al", "guest": "Ti", "share": 0.3, "nitrogen": 0}, "what": "one periodic stack of amorphous Al₀.₇Ti₀.₃O₁.₆₅ and 4H-SiC(0001), with two interfaces", "formula": "Al28Ti12C120H24O78Si120", "method": "Quenched from the melt with the learned potential PET-MAD, and partly relaxed in r²SCAN with the channel's inner planes held. The barriers use this stack's line-up, HSE06 edges for the channel, and dielectric-dependent PBE0 edges for the vibrating glass. The channel is two mirrored halves, whose backs are capped with hydrogen and face each other across a gap.", "check_against_measurements": {"summary": "Barriers for holes were compared with 18 photoemission values from three groups, mostly of simple oxides on GaN. A change of insulator within one group's values was 0.63 eV off, against 1.03 eV for predicting no change, but among the metal oxides alone it was hardly better than predicting no change. Barriers for electrons failed the same check (1.6 eV off, no better than no change), and oxynitrides, the interface's own dipole and the other properties are unchecked.", "properties": {"barrier for holes": {"bar": "missed, with an error in a change of 0.63 eV, where 0.5 was allowed and predicting no change gives 1.03", "least_change_taken_as_resolved": "0.65 eV"}}, "failed": {"barrier for electrons": "an error in a change of 1.63 eV, against a bar of 0.50 and 1.60 for predicting no change"}}, "known_limit": "Against 12 measured cases on GaN and SiC, ten of this method's conduction edges were within about 0.8 eV, as often high as low. MgO's was about 3 eV too low, and that of an oxide of Al and Ti 1.5 eV too high. So a change in the barrier for electrons between insulators was no better than predicting none.", "caveats": ["By our own rule, a cell is partly crystallised if its cations' strongest Bragg peak is over half a perfect crystal's. Glassy ones have 0.15 to 0.4 of it, and some lie between.", "The hybrid's gaps of these glasses can miss those of real films by about 2 eV either way. Silica's is 9.9 eV against a measured 8.9 (Afanas'ev and Stesmans, 2000), and MgO's barriers on GaN are 2.3 eV for holes and 0.1 for electrons, against a measured 1.2 and 2.8 (Supardan and colleagues, 2019)."], "why_null": "On GaN, this method put the conduction edge about 3 eV too low for MgO, and 1.5 eV too high for an oxide of Al and Ti, so it gives no barrier for electrons for insulators like those.", "against_photoemission": "This very pair wasn't compared. In the check's Al₂O₃ on 4H-SiC, the insulator's conduction edge over the channel's valence edge is 0.82 eV below one group's measured value, and the barrier for holes is 0.71 eV above one group's measured value. This design may miss by another amount.", "quench_ps": 14.1, "partly_crystallised": false, "strongest_bragg_peak_of_the_cations": 0.265, "barriers_ev": {"electrons": null, "holes": 2.427}, "r2scan_gap_at_one_k_point_ev": 1.872, "largest_force_left_ev_angstrom": 0.152, "structure_from_learned_potential": {"lattice_angstrom": [[9.228, 5.328, 0.0], [-9.228, 5.328, 0.0], [0.0, 0.0, 44.86]], "sites_fractional": [["Si", 0.9985, 0.5039, 0.6116], ["Si", 0.1721, 0.8378, 0.6127], ["Si", 0.9984, 0.0046, 0.6118], ["Si", 0.1663, 0.3367, 0.6096], ["Si", 0.3301, 0.6652, 0.6113], ["Si", 0.3276, 0.1674, 0.6109], ["Si", 0.501, 0.5083, 0.6128], ["Si", 0.6673, 0.8363, 0.6115], ["Si", 0.4989, 0.0036, 0.6099], ["Si", 0.6676, 0.3328, 0.6097], ["Si", 0.8295, 0.665, 0.6119], ["Si", 0.83, 0.1649, 0.611], ["C", 0.1662, 0.6694, 0.5974], ["C", 0.333, 0.0042, 0.5965], ["C", 0.1646, 0.1684, 0.5964], ["C", 0.334, 0.5017, 0.5965], ["C", 0.4984, 0.8344, 0.598], ["C", 0.4985, 0.3362, 0.5991], ["C", 0.6666, 0.6696, 0.5972], ["C", 0.8325, 0.0011, 0.5967], ["C", 0.6664, 0.167, 0.5958], ["C", 0.8316, 0.5014, 0.5962], ["C", 0.0002, 0.835, 0.5995], ["C", 0.9974, 0.3346, 0.5977], ["Si", 0.1665, 0.6673, 0.5552], ["Si", 0.333, 0.0006, 0.5547], ["Si", 0.1662, 0.1666, 0.5546], ["Si", 0.3338, 0.5005, 0.5547], ["Si", 0.4996, 0.8332, 0.5552], ["Si", 0.4995, 0.3341, 0.5555], ["Si", 0.6666, 0.667, 0.5551], ["Si", 0.8332, 0.0, 0.5548], ["Si", 0.6668, 0.1667, 0.5543], ["Si", 0.8332, 0.5005, 0.5547], ["Si", 0.0, 0.8334, 0.5559], ["Si", 0.9992, 0.3335, 0.5551], ["C", 0.1667, 0.5, 0.5408], ["C", 0.3333, 0.8333, 0.5408], ["C", 0.1667, 1.0, 0.5408], ["C", 0.3333, 0.3333, 0.5408], ["C", 0.5, 0.6667, 0.5408], ["C", 0.5, 0.1667, 0.5408], ["C", 0.6667, 0.5, 0.5408], ["C", 0.8333, 0.8333, 0.5408], ["C", 0.6667, 1.0, 0.5408], ["C", 0.8333, 0.3333, 0.5408], ["C", 0.0, 0.6667, 0.5408], ["C", 0.0, 0.1667, 0.5408], ["Si", 0.1667, 0.5, 0.4986], ["Si", 0.3333, 0.8333, 0.4986], ["Si", 0.1667, 1.0, 0.4986], ["Si", 0.3333, 0.3333, 0.4986], ["Si", 0.5, 0.6667, 0.4986], ["Si", 0.5, 0.1667, 0.4986], ["Si", 0.6667, 0.5, 0.4986], ["Si", 0.8333, 0.8333, 0.4986], ["Si", 0.6667, 1.0, 0.4986], ["Si", 0.8333, 0.3333, 0.4986], ["Si", 0.0, 0.6667, 0.4986], ["Si", 0.0, 0.1667, 0.4986], ["C", 0.1667, 0.6667, 0.4846], ["C", 0.3333, 0.0, 0.4846], ["C", 0.1667, 0.1667, 0.4846], ["C", 0.3333, 0.5, 0.4846], ["C", 0.5, 0.8333, 0.4846], ["C", 0.5, 0.3333, 0.4846], ["C", 0.6667, 0.6667, 0.4846], ["C", 0.8333, 0.0, 0.4846], ["C", 0.6667, 0.1667, 0.4846], ["C", 0.8333, 0.5, 0.4846], ["C", 0.0, 0.8333, 0.4846], ["C", 0.0, 0.3333, 0.4846], ["Si", 0.1667, 0.6667, 0.4425], ["Si", 0.3333, 0.0, 0.4425], ["Si", 0.1667, 0.1667, 0.4425], ["Si", 0.3333, 0.5, 0.4425], ["Si", 0.5, 0.8333, 0.4425], ["Si", 0.5, 0.3333, 0.4425], ["Si", 0.6667, 0.6667, 0.4425], ["Si", 0.8333, 0.0, 0.4425], ["Si", 0.6667, 0.1667, 0.4425], ["Si", 0.8333, 0.5, 0.4425], ["Si", 0.0, 0.8333, 0.4425], ["Si", 0.0, 0.3333, 0.4425], ["C", 1.0, 0.5, 0.4286], ["C", 0.1667, 0.8333, 0.4286], ["C", 0.0, 0.0, 0.4286], ["C", 0.1667, 0.3333, 0.4286], ["C", 0.3333, 0.6667, 0.4286], ["C", 0.3333, 0.1667, 0.4286], ["C", 0.5, 0.5, 0.4286], ["C", 0.6667, 0.8333, 0.4286], ["C", 0.5, 1.0, 0.4286], ["C", 0.6667, 0.3333, 0.4286], ["C", 0.8333, 0.6667, 0.4286], ["C", 0.8333, 0.1667, 0.4286], ["Si", 1.0, 0.5, 0.3864], ["Si", 0.1667, 0.8333, 0.3864], ["Si", 0.0, 0.0, 0.3864], ["Si", 0.1667, 0.3333, 0.3864], ["Si", 0.3333, 0.6667, 0.3864], ["Si", 0.3333, 0.1667, 0.3864], ["Si", 0.5, 0.5, 0.3864], ["Si", 0.6667, 0.8333, 0.3864], ["Si", 0.5, 1.0, 0.3864], ["Si", 0.6667, 0.3333, 0.3864], ["Si", 0.8333, 0.6667, 0.3864], ["Si", 0.8333, 0.1667, 0.3864], ["C", 0.1667, 0.6667, 0.3723], ["C", 0.3333, 0.0, 0.3723], ["C", 0.1667, 0.1667, 0.3723], ["C", 0.3333, 0.5, 0.3723], ["C", 0.5, 0.8333, 0.3723], ["C", 0.5, 0.3333, 0.3723], ["C", 0.6667, 0.6667, 0.3723], ["C", 0.8333, 0.0, 0.3723], ["C", 0.6667, 0.1667, 0.3723], ["C", 0.8333, 0.5, 0.3723], ["C", 0.0, 0.8333, 0.3723], ["C", 0.0, 0.3333, 0.3723], ["H", 0.1667, 0.6667, 0.3485], ["H", 0.3333, 0.0, 0.3485], ["H", 0.1667, 0.1667, 0.3485], ["H", 0.3333, 0.5, 0.3485], ["H", 0.5, 0.8333, 0.3485], ["H", 0.5, 0.3333, 0.3485], ["H", 0.6667, 0.6667, 0.3485], ["H", 0.8333, 0.0, 0.3485], ["H", 0.6667, 0.1667, 0.3485], ["H", 0.8333, 0.5, 0.3485], ["H", 0.0, 0.8333, 0.3485], ["H", 0.0, 0.3333, 0.3485], ["Si", 0.9932, 0.5038, 0.997], ["Si", 0.1678, 0.8339, 0.0009], ["Si", 0.0016, 0.0024, 0.9996], ["Si", 0.1723, 0.3428, 0.9965], ["Si", 0.3332, 0.6666, 0.9997], ["Si", 0.3345, 0.1682, 0.0006], ["Si", 0.5006, 0.5016, 0.0016], ["Si", 0.6689, 0.8364, 0.0009], ["Si", 0.5016, 0.0006, 0.0002], ["Si", 0.6665, 0.3364, 0.0021], ["Si", 0.8319, 0.6726, 0.0017], ["Si", 0.8319, 0.1663, 0.9984], ["C", 0.165, 0.6651, 0.0131], ["C", 0.3349, 0.0015, 0.0142], ["C", 0.1676, 0.1714, 0.0122], ["C", 0.3345, 0.5031, 0.0143], ["C", 0.5001, 0.8338, 0.014], ["C", 0.4993, 0.3343, 0.015], ["C", 0.6657, 0.6695, 0.015], ["C", 0.8358, 0.0026, 0.0143], ["C", 0.6665, 0.1683, 0.0138], ["C", 0.8322, 0.5042, 0.0146], ["C", 0.0021, 0.8364, 0.0143], ["C", 0.0002, 0.3372, 0.0107], ["Si", 0.1659, 0.6655, 0.0556], ["Si", 0.3339, 0.0003, 0.0563], ["Si", 0.1665, 0.1679, 0.0554], ["Si", 0.333, 0.5005, 0.0561], ["Si", 0.4998, 0.8331, 0.0562], ["Si", 0.4997, 0.3333, 0.0567], ["Si", 0.6664, 0.6672, 0.0567], ["Si", 0.8342, 0.0008, 0.0561], ["Si", 0.6666, 0.1667, 0.0561], ["Si", 0.8337, 0.5008, 0.0564], ["Si", 0.0004, 0.834, 0.0563], ["Si", 0.0004, 0.3343, 0.0545], ["C", 0.1667, 0.5, 0.07], ["C", 0.3333, 0.8333, 0.07], ["C", 0.1667, 1.0, 0.07], ["C", 0.3333, 0.3333, 0.07], ["C", 0.5, 0.6667, 0.07], ["C", 0.5, 0.1667, 0.07], ["C", 0.6667, 0.5, 0.07], ["C", 0.8333, 0.8333, 0.07], ["C", 0.6667, 1.0, 0.07], ["C", 0.8333, 0.3333, 0.07], ["C", 0.0, 0.6667, 0.07], ["C", 0.0, 0.1667, 0.07], ["Si", 0.1667, 0.5, 0.1123], ["Si", 0.3333, 0.8333, 0.1123], ["Si", 0.1667, 1.0, 0.1123], ["Si", 0.3333, 0.3333, 0.1123], ["Si", 0.5, 0.6667, 0.1123], ["Si", 0.5, 0.1667, 0.1123], ["Si", 0.6667, 0.5, 0.1123], ["Si", 0.8333, 0.8333, 0.1123], ["Si", 0.6667, 1.0, 0.1123], ["Si", 0.8333, 0.3333, 0.1123], ["Si", 0.0, 0.6667, 0.1123], ["Si", 0.0, 0.1667, 0.1123], ["C", 0.1667, 0.6667, 0.1263], ["C", 0.3333, 0.0, 0.1263], ["C", 0.1667, 0.1667, 0.1263], ["C", 0.3333, 0.5, 0.1263], ["C", 0.5, 0.8333, 0.1263], ["C", 0.5, 0.3333, 0.1263], ["C", 0.6667, 0.6667, 0.1263], ["C", 0.8333, 0.0, 0.1263], ["C", 0.6667, 0.1667, 0.1263], ["C", 0.8333, 0.5, 0.1263], ["C", 0.0, 0.8333, 0.1263], ["C", 0.0, 0.3333, 0.1263], ["Si", 0.1667, 0.6667, 0.1684], ["Si", 0.3333, 0.0, 0.1684], ["Si", 0.1667, 0.1667, 0.1684], ["Si", 0.3333, 0.5, 0.1684], ["Si", 0.5, 0.8333, 0.1684], ["Si", 0.5, 0.3333, 0.1684], ["Si", 0.6667, 0.6667, 0.1684], ["Si", 0.8333, 0.0, 0.1684], ["Si", 0.6667, 0.1667, 0.1684], ["Si", 0.8333, 0.5, 0.1684], ["Si", 0.0, 0.8333, 0.1684], ["Si", 0.0, 0.3333, 0.1684], ["C", 1.0, 0.5, 0.1823], ["C", 0.1667, 0.8333, 0.1823], ["C", 0.0, 0.0, 0.1823], ["C", 0.1667, 0.3333, 0.1823], ["C", 0.3333, 0.6667, 0.1823], ["C", 0.3333, 0.1667, 0.1823], ["C", 0.5, 0.5, 0.1823], ["C", 0.6667, 0.8333, 0.1823], ["C", 0.5, 1.0, 0.1823], ["C", 0.6667, 0.3333, 0.1823], ["C", 0.8333, 0.6667, 0.1823], ["C", 0.8333, 0.1667, 0.1823], ["Si", 1.0, 0.5, 0.2245], ["Si", 0.1667, 0.8333, 0.2245], ["Si", 0.0, 0.0, 0.2245], ["Si", 0.1667, 0.3333, 0.2245], ["Si", 0.3333, 0.6667, 0.2245], ["Si", 0.3333, 0.1667, 0.2245], ["Si", 0.5, 0.5, 0.2245], ["Si", 0.6667, 0.8333, 0.2245], ["Si", 0.5, 1.0, 0.2245], ["Si", 0.6667, 0.3333, 0.2245], ["Si", 0.8333, 0.6667, 0.2245], ["Si", 0.8333, 0.1667, 0.2245], ["C", 0.1667, 0.6667, 0.2386], ["C", 0.3333, 0.0, 0.2386], ["C", 0.1667, 0.1667, 0.2386], ["C", 0.3333, 0.5, 0.2386], ["C", 0.5, 0.8333, 0.2386], ["C", 0.5, 0.3333, 0.2386], ["C", 0.6667, 0.6667, 0.2386], ["C", 0.8333, 0.0, 0.2386], ["C", 0.6667, 0.1667, 0.2386], ["C", 0.8333, 0.5, 0.2386], ["C", 0.0, 0.8333, 0.2386], ["C", 0.0, 0.3333, 0.2386], ["H", 0.1667, 0.6667, 0.2624], ["H", 0.3333, 0.0, 0.2624], ["H", 0.1667, 0.1667, 0.2624], ["H", 0.3333, 0.5, 0.2624], ["H", 0.5, 0.8333, 0.2624], ["H", 0.5, 0.3333, 0.2624], ["H", 0.6667, 0.6667, 0.2624], ["H", 0.8333, 0.0, 0.2624], ["H", 0.6667, 0.1667, 0.2624], ["H", 0.8333, 0.5, 0.2624], ["H", 0.0, 0.8333, 0.2624], ["H", 0.0, 0.3333, 0.2624], ["O", 0.836, 0.2855, 0.806], ["Al", 0.3734, 0.8703, 0.7707], ["Ti", 0.146, 0.5803, 0.7328], ["Al", 0.7559, 0.031, 0.883], ["O", 0.9584, 0.8397, 0.7941], ["O", 0.0638, 0.466, 0.765], ["O", 0.8498, 0.03, 0.7607], ["O", 0.5115, 0.1355, 0.6946], ["O", 0.5547, 0.869, 0.8035], ["O", 0.2322, 0.3983, 0.8762], ["Al", 0.129, 0.8255, 0.8001], ["Al", 0.4762, 0.7462, 0.8873], ["Ti", 0.1302, 0.9648, 0.9292], ["O", 0.3455, 0.6882, 0.858], ["O", 0.7149, 0.0889, 0.6984], ["O", 0.0784, 0.4284, 0.8284], ["O", 0.9916, 0.1283, 0.6967], ["O", 0.6776, 0.6795, 0.8059], ["O", 0.6797, 0.841, 0.648], ["Al", 0.3615, 0.1049, 0.8348], ["O", 0.6825, 0.8457, 0.9641], ["O", 0.6674, 0.3541, 0.9651], ["O", 0.6598, 0.092, 0.9077], ["O", 0.4024, 0.3196, 0.7959], ["O", 0.8198, 0.6778, 0.9648], ["Al", 0.0244, 0.0105, 0.8117], ["O", 0.4718, 0.6363, 0.6985], ["O", 0.4148, 0.9921, 0.8569], ["O", 0.4454, 0.8425, 0.9148], ["O", 0.336, 0.6691, 0.9619], ["O", 0.9851, 0.5103, 0.6473], ["Al", 0.6138, 0.1222, 0.7262], ["O", 0.5043, 0.0263, 0.6463], ["O", 0.4963, 0.4935, 0.9651], ["O", 0.3015, 0.1548, 0.6484], ["Ti", 0.497, 0.3056, 0.9397], ["O", 0.2805, 0.928, 0.9163], ["O", 0.0959, 0.2046, 0.8095], ["Al", 0.6759, 0.0005, 0.9413], ["O", 0.2074, 0.8623, 0.6484], ["O", 0.3605, 0.508, 0.8164], ["O", 0.6983, 0.286, 0.7506], ["O", 0.1775, 0.201, 0.7513], ["O", 0.9969, 0.9851, 0.9629], ["O", 0.8067, 0.1441, 0.9631], ["Ti", 0.6933, 0.4489, 0.7269], ["Al", 0.8251, 0.6442, 0.7924], ["Al", 0.3347, 0.3253, 0.729], ["O", 0.8057, 0.1453, 0.6476], ["O", 0.5232, 0.0058, 0.7543], ["Al", 0.4617, 0.6549, 0.7379], ["O", 0.496, 0.6318, 0.9123], ["O", 0.3527, 0.4735, 0.7517], ["O", 0.5762, 0.5431, 0.8597], ["O", 0.0677, 0.6821, 0.7195], ["O", 0.1735, 0.3375, 0.6462], ["O", 0.2216, 0.992, 0.7028], ["Al", 0.8117, 0.0121, 0.677], ["O", 0.3695, 0.2419, 0.8563], ["Ti", 0.3105, 0.5087, 0.6746], ["O", 0.9624, 0.5164, 0.9614], ["Ti", 0.9929, 0.0729, 0.736], ["Al", 0.9444, 0.2197, 0.8279], ["O", 0.0003, 0.0316, 0.6479], ["Ti", 0.6629, 0.2713, 0.7914], ["O", 0.1835, 0.8376, 0.9646], ["O", 0.8906, 0.1677, 0.8637], ["O", 0.161, 0.1056, 0.9047], ["O", 0.5034, 0.3439, 0.7318], ["O", 0.7635, 0.8505, 0.6974], ["O", 0.1771, 0.4977, 0.7009], ["Al", 0.3653, 0.5111, 0.9426], ["Al", 0.4421, 0.8551, 0.8354], ["O", 0.3475, 0.1701, 0.9638], ["Ti", 0.5387, 0.4986, 0.8213], ["Al", 0.8366, 0.8523, 0.9413], ["Al", 0.1411, 0.1842, 0.6692], ["O", 0.3189, 0.6422, 0.6473], ["O", 0.5011, 0.9795, 0.9632], ["Al", 0.6413, 0.6874, 0.6746], ["O", 0.2822, 0.3182, 0.6925], ["O", 0.8508, 0.9952, 0.8182], ["Al", 0.9935, 0.4693, 0.7998], ["O", 0.2042, 0.3749, 0.961], ["O", 0.5032, 0.1423, 0.809], ["Ti", 0.2639, 0.3512, 0.7878], ["O", 0.6389, 0.7559, 0.7521], ["O", 0.6841, 0.4914, 0.9183], ["O", 0.5976, 0.8911, 0.8643], ["O", 0.489, 0.1954, 0.9106], ["Al", 0.5618, 0.5198, 0.8977], ["O", 0.9861, 0.63, 0.8035], ["O", 0.5055, 0.5351, 0.6492], ["Al", 0.8309, 0.4958, 0.6642], ["Al", 0.2712, 0.265, 0.8847], ["Ti", 0.3355, 0.0253, 0.6718], ["Al", 0.8102, 0.5219, 0.9469], ["Al", 0.659, 0.1653, 0.6682], ["O", 0.2986, 0.8212, 0.8084], ["Al", 0.2451, 0.5041, 0.8469], ["O", 0.8088, 0.6392, 0.6483], ["O", 0.6849, 0.3273, 0.6464], ["O", 0.3376, 0.7158, 0.7474], ["Ti", 0.7116, 0.8729, 0.7902], ["O", 0.6894, 0.4503, 0.8051], ["O", 0.9579, 0.8228, 0.9183], ["Al", 0.3307, 0.8329, 0.9448], ["O", 0.97, 0.887, 0.7337], ["O", 0.179, 0.9918, 0.8224], ["O", 0.7875, 0.4051, 0.6981], ["O", 0.6966, 0.5973, 0.7024], ["Al", 0.1189, 0.859, 0.7293], ["O", 0.7932, 0.6127, 0.7536], ["O", 0.7746, 0.9407, 0.9153], ["Al", 0.7775, 0.7495, 0.7284], ["O", 0.3967, 0.3752, 0.9154], ["O", 0.2083, 0.8789, 0.7634], ["Ti", 0.465, 0.0232, 0.8966]]}, "structure_after_r2scan": {"lattice_angstrom": [[9.228, 5.328, 0.0], [-9.228, 5.328, 0.0], [0.0, 0.0, 44.86]], "sites_fractional": [["Si", 0.996, 0.5034, 0.6125], ["Si", 0.1741, 0.8352, 0.6124], ["Si", 0.998, 0.0018, 0.611], ["Si", 0.1672, 0.3343, 0.6097], ["Si", 0.3315, 0.6619, 0.6117], ["Si", 0.3283, 0.1635, 0.6104], ["Si", 0.5018, 0.5032, 0.6107], ["Si", 0.6686, 0.834, 0.611], ["Si", 0.5021, 0.0033, 0.61], ["Si", 0.6667, 0.3312, 0.6095], ["Si", 0.8292, 0.6635, 0.61], ["Si", 0.8314, 0.1639, 0.6111], ["C", 0.1668, 0.6662, 0.598], ["C", 0.3346, 0.0016, 0.5963], ["C", 0.1648, 0.1661, 0.5964], ["C", 0.3339, 0.4991, 0.5963], ["C", 0.4992, 0.8326, 0.5984], ["C", 0.4978, 0.3323, 0.5981], ["C", 0.6663, 0.6681, 0.5961], ["C", 0.8327, 0.9997, 0.5965], ["C", 0.6682, 0.1666, 0.5958], ["C", 0.8311, 0.4995, 0.5957], ["C", 0.0018, 0.8335, 0.5992], ["C", 0.9988, 0.3347, 0.5985], ["Si", 0.1666, 0.6665, 0.5555], ["Si", 0.3334, 0.0002, 0.5546], ["Si", 0.1663, 0.1663, 0.5545], ["Si", 0.3335, 0.5, 0.5546], ["Si", 0.4996, 0.8329, 0.5554], ["Si", 0.4993, 0.3331, 0.5551], ["Si", 0.6664, 0.6669, 0.5545], ["Si", 0.8331, 0.9999, 0.5547], ["Si", 0.6672, 0.1666, 0.5544], ["Si", 0.8331, 0.4999, 0.5545], ["Si", 0.0006, 0.8333, 0.5557], ["Si", 0.9994, 0.3337, 0.5555], ["C", 0.1667, 0.5, 0.5408], ["C", 0.3333, 0.8333, 0.5408], ["C", 0.1667, 1.0, 0.5408], ["C", 0.3333, 0.3333, 0.5408], ["C", 0.5, 0.6667, 0.5408], ["C", 0.5, 0.1667, 0.5408], ["C", 0.6667, 0.5, 0.5408], ["C", 0.8333, 0.8333, 0.5408], ["C", 0.6667, 1.0, 0.5408], ["C", 0.8333, 0.3333, 0.5408], ["C", 0.0, 0.6667, 0.5408], ["C", 0.0, 0.1667, 0.5408], ["Si", 0.1667, 0.5, 0.4986], ["Si", 0.3333, 0.8333, 0.4986], ["Si", 0.1667, 1.0, 0.4986], ["Si", 0.3333, 0.3333, 0.4986], ["Si", 0.5, 0.6667, 0.4986], ["Si", 0.5, 0.1667, 0.4986], ["Si", 0.6667, 0.5, 0.4986], ["Si", 0.8333, 0.8333, 0.4986], ["Si", 0.6667, 1.0, 0.4986], ["Si", 0.8333, 0.3333, 0.4986], ["Si", 0.0, 0.6667, 0.4986], ["Si", 0.0, 0.1667, 0.4986], ["C", 0.1667, 0.6667, 0.4846], ["C", 0.3333, 0.0, 0.4846], ["C", 0.1667, 0.1667, 0.4846], ["C", 0.3333, 0.5, 0.4846], ["C", 0.5, 0.8333, 0.4846], ["C", 0.5, 0.3333, 0.4846], ["C", 0.6667, 0.6667, 0.4846], ["C", 0.8333, 0.0, 0.4846], ["C", 0.6667, 0.1667, 0.4846], ["C", 0.8333, 0.5, 0.4846], ["C", 0.0, 0.8333, 0.4846], ["C", 0.0, 0.3333, 0.4846], ["Si", 0.1667, 0.6667, 0.4425], ["Si", 0.3333, 0.0, 0.4425], ["Si", 0.1667, 0.1667, 0.4425], ["Si", 0.3333, 0.5, 0.4425], ["Si", 0.5, 0.8333, 0.4425], ["Si", 0.5, 0.3333, 0.4425], ["Si", 0.6667, 0.6667, 0.4425], ["Si", 0.8333, 0.0, 0.4425], ["Si", 0.6667, 0.1667, 0.4425], ["Si", 0.8333, 0.5, 0.4425], ["Si", 0.0, 0.8333, 0.4425], ["Si", 0.0, 0.3333, 0.4425], ["C", 1.0, 0.5, 0.4286], ["C", 0.1667, 0.8333, 0.4286], ["C", 0.0, 0.0, 0.4286], ["C", 0.1667, 0.3333, 0.4286], ["C", 0.3333, 0.6667, 0.4286], ["C", 0.3333, 0.1667, 0.4286], ["C", 0.5, 0.5, 0.4286], ["C", 0.6667, 0.8333, 0.4286], ["C", 0.5, 1.0, 0.4286], ["C", 0.6667, 0.3333, 0.4286], ["C", 0.8333, 0.6667, 0.4286], ["C", 0.8333, 0.1667, 0.4286], ["Si", 1.0, 0.5, 0.3864], ["Si", 0.1667, 0.8333, 0.3864], ["Si", 0.0, 0.0, 0.3864], ["Si", 0.1667, 0.3333, 0.3864], ["Si", 0.3333, 0.6667, 0.3864], ["Si", 0.3333, 0.1667, 0.3864], ["Si", 0.5, 0.5, 0.3864], ["Si", 0.6667, 0.8333, 0.3864], ["Si", 0.5, 1.0, 0.3864], ["Si", 0.6667, 0.3333, 0.3864], ["Si", 0.8333, 0.6667, 0.3864], ["Si", 0.8333, 0.1667, 0.3864], ["C", 0.1667, 0.6667, 0.3723], ["C", 0.3333, 0.0, 0.3723], ["C", 0.1667, 0.1667, 0.3723], ["C", 0.3333, 0.5, 0.3723], ["C", 0.5, 0.8333, 0.3723], ["C", 0.5, 0.3333, 0.3723], ["C", 0.6667, 0.6667, 0.3723], ["C", 0.8333, 0.0, 0.3723], ["C", 0.6667, 0.1667, 0.3723], ["C", 0.8333, 0.5, 0.3723], ["C", 0.0, 0.8333, 0.3723], ["C", 0.0, 0.3333, 0.3723], ["H", 0.1667, 0.6667, 0.3485], ["H", 0.3333, 0.0, 0.3485], ["H", 0.1667, 0.1667, 0.3485], ["H", 0.3333, 0.5, 0.3485], ["H", 0.5, 0.8333, 0.3485], ["H", 0.5, 0.3333, 0.3485], ["H", 0.6667, 0.6667, 0.3485], ["H", 0.8333, 0.0, 0.3485], ["H", 0.6667, 0.1667, 0.3485], ["H", 0.8333, 0.5, 0.3485], ["H", 0.0, 0.8333, 0.3485], ["H", 0.0, 0.3333, 0.3485], ["Si", 0.9936, 0.5025, 0.997], ["Si", 0.1681, 0.8314, 0.0011], ["Si", 0.0002, 0.9981, 0.9998], ["Si", 0.1707, 0.3391, 0.9965], ["Si", 0.333, 0.6647, 0.0006], ["Si", 0.3339, 0.165, 0.0005], ["Si", 0.5002, 0.4984, 0.0015], ["Si", 0.6678, 0.8331, 0.0011], ["Si", 0.5014, 0.9969, 0.9996], ["Si", 0.668, 0.3358, 0.0024], ["Si", 0.8305, 0.6689, 0.0026], ["Si", 0.8307, 0.1631, 0.9976], ["C", 0.165, 0.663, 0.0134], ["C", 0.3352, 0.999, 0.014], ["C", 0.1666, 0.1684, 0.0121], ["C", 0.3338, 0.5002, 0.0142], ["C", 0.5, 0.8318, 0.0142], ["C", 0.4992, 0.3317, 0.0149], ["C", 0.6643, 0.6666, 0.0153], ["C", 0.8351, 0.0004, 0.014], ["C", 0.6662, 0.166, 0.0132], ["C", 0.8331, 0.5025, 0.0151], ["C", 0.0018, 0.8333, 0.0144], ["C", 0.9991, 0.3344, 0.0102], ["Si", 0.1658, 0.6651, 0.0558], ["Si", 0.3342, 1.0, 0.0561], ["Si", 0.1662, 0.1673, 0.0553], ["Si", 0.333, 0.5, 0.0561], ["Si", 0.4999, 0.8329, 0.0562], ["Si", 0.4996, 0.3329, 0.0566], ["Si", 0.6658, 0.6667, 0.0568], ["Si", 0.8341, 0.0005, 0.0559], ["Si", 0.6664, 0.166, 0.0558], ["Si", 0.8338, 0.5005, 0.0566], ["Si", 0.0005, 0.8334, 0.0564], ["Si", 0.9999, 0.3336, 0.0544], ["C", 0.1667, 0.5, 0.07], ["C", 0.3333, 0.8333, 0.07], ["C", 0.1667, 1.0, 0.07], ["C", 0.3333, 0.3333, 0.07], ["C", 0.5, 0.6667, 0.07], ["C", 0.5, 0.1667, 0.07], ["C", 0.6667, 0.5, 0.07], ["C", 0.8333, 0.8333, 0.07], ["C", 0.6667, 1.0, 0.07], ["C", 0.8333, 0.3333, 0.07], ["C", 0.0, 0.6667, 0.07], ["C", 0.0, 0.1667, 0.07], ["Si", 0.1667, 0.5, 0.1123], ["Si", 0.3333, 0.8333, 0.1123], ["Si", 0.1667, 1.0, 0.1123], ["Si", 0.3333, 0.3333, 0.1123], ["Si", 0.5, 0.6667, 0.1123], ["Si", 0.5, 0.1667, 0.1123], ["Si", 0.6667, 0.5, 0.1123], ["Si", 0.8333, 0.8333, 0.1123], ["Si", 0.6667, 1.0, 0.1123], ["Si", 0.8333, 0.3333, 0.1123], ["Si", 0.0, 0.6667, 0.1123], ["Si", 0.0, 0.1667, 0.1123], ["C", 0.1667, 0.6667, 0.1263], ["C", 0.3333, 0.0, 0.1263], ["C", 0.1667, 0.1667, 0.1263], ["C", 0.3333, 0.5, 0.1263], ["C", 0.5, 0.8333, 0.1263], ["C", 0.5, 0.3333, 0.1263], ["C", 0.6667, 0.6667, 0.1263], ["C", 0.8333, 0.0, 0.1263], ["C", 0.6667, 0.1667, 0.1263], ["C", 0.8333, 0.5, 0.1263], ["C", 0.0, 0.8333, 0.1263], ["C", 0.0, 0.3333, 0.1263], ["Si", 0.1667, 0.6667, 0.1684], ["Si", 0.3333, 0.0, 0.1684], ["Si", 0.1667, 0.1667, 0.1684], ["Si", 0.3333, 0.5, 0.1684], ["Si", 0.5, 0.8333, 0.1684], ["Si", 0.5, 0.3333, 0.1684], ["Si", 0.6667, 0.6667, 0.1684], ["Si", 0.8333, 0.0, 0.1684], ["Si", 0.6667, 0.1667, 0.1684], ["Si", 0.8333, 0.5, 0.1684], ["Si", 0.0, 0.8333, 0.1684], ["Si", 0.0, 0.3333, 0.1684], ["C", 1.0, 0.5, 0.1823], ["C", 0.1667, 0.8333, 0.1823], ["C", 0.0, 0.0, 0.1823], ["C", 0.1667, 0.3333, 0.1823], ["C", 0.3333, 0.6667, 0.1823], ["C", 0.3333, 0.1667, 0.1823], ["C", 0.5, 0.5, 0.1823], ["C", 0.6667, 0.8333, 0.1823], ["C", 0.5, 1.0, 0.1823], ["C", 0.6667, 0.3333, 0.1823], ["C", 0.8333, 0.6667, 0.1823], ["C", 0.8333, 0.1667, 0.1823], ["Si", 1.0, 0.5, 0.2245], ["Si", 0.1667, 0.8333, 0.2245], ["Si", 0.0, 0.0, 0.2245], ["Si", 0.1667, 0.3333, 0.2245], ["Si", 0.3333, 0.6667, 0.2245], ["Si", 0.3333, 0.1667, 0.2245], ["Si", 0.5, 0.5, 0.2245], ["Si", 0.6667, 0.8333, 0.2245], ["Si", 0.5, 1.0, 0.2245], ["Si", 0.6667, 0.3333, 0.2245], ["Si", 0.8333, 0.6667, 0.2245], ["Si", 0.8333, 0.1667, 0.2245], ["C", 0.1667, 0.6667, 0.2386], ["C", 0.3333, 0.0, 0.2386], ["C", 0.1667, 0.1667, 0.2386], ["C", 0.3333, 0.5, 0.2386], ["C", 0.5, 0.8333, 0.2386], ["C", 0.5, 0.3333, 0.2386], ["C", 0.6667, 0.6667, 0.2386], ["C", 0.8333, 0.0, 0.2386], ["C", 0.6667, 0.1667, 0.2386], ["C", 0.8333, 0.5, 0.2386], ["C", 0.0, 0.8333, 0.2386], ["C", 0.0, 0.3333, 0.2386], ["H", 0.1667, 0.6667, 0.2624], ["H", 0.3333, 0.0, 0.2624], ["H", 0.1667, 0.1667, 0.2624], ["H", 0.3333, 0.5, 0.2624], ["H", 0.5, 0.8333, 0.2624], ["H", 0.5, 0.3333, 0.2624], ["H", 0.6667, 0.6667, 0.2624], ["H", 0.8333, 0.0, 0.2624], ["H", 0.6667, 0.1667, 0.2624], ["H", 0.8333, 0.5, 0.2624], ["H", 0.0, 0.8333, 0.2624], ["H", 0.0, 0.3333, 0.2624], ["O", 0.8476, 0.2442, 0.8025], ["Al", 0.4041, 0.8443, 0.7723], ["Ti", 0.176, 0.5702, 0.7331], ["Al", 0.7477, 0.9874, 0.8809], ["O", 0.974, 0.7988, 0.791], ["O", 0.0892, 0.4396, 0.7631], ["O", 0.8599, 0.9955, 0.7601], ["O", 0.5212, 0.113, 0.6965], ["O", 0.5591, 0.8277, 0.7998], ["O", 0.242, 0.3207, 0.8642], ["Al", 0.1411, 0.7839, 0.7979], ["Al", 0.4609, 0.7173, 0.8875], ["Ti", 0.1227, 0.946, 0.9315], ["O", 0.3433, 0.6368, 0.8566], ["O", 0.7187, 0.0542, 0.6978], ["O", 0.0886, 0.3883, 0.8257], ["O", 0.0025, 0.1083, 0.6974], ["O", 0.6936, 0.64, 0.8032], ["O", 0.6865, 0.8333, 0.6477], ["Al", 0.3666, 0.0398, 0.8354], ["O", 0.6794, 0.8379, 0.9642], ["O", 0.6755, 0.3607, 0.9658], ["O", 0.6465, 0.0489, 0.9034], ["O", 0.4045, 0.2747, 0.7982], ["O", 0.8137, 0.6718, 0.9658], ["Al", 0.0327, 0.9652, 0.8099], ["O", 0.501, 0.6091, 0.6977], ["O", 0.4237, 0.9319, 0.8559], ["O", 0.4184, 0.8137, 0.912], ["O", 0.3368, 0.6651, 0.9626], ["O", 0.9753, 0.5152, 0.6478], ["Al", 0.6252, 0.0909, 0.7258], ["O", 0.513, 0.0294, 0.6464], ["O", 0.4939, 0.4895, 0.9649], ["O", 0.3015, 0.1435, 0.648], ["Ti", 0.5028, 0.2956, 0.9409], ["O", 0.2817, 0.9286, 0.9168], ["O", 0.0968, 0.1582, 0.8067], ["Al", 0.6814, 0.9923, 0.9402], ["O", 0.2142, 0.8572, 0.6482], ["O", 0.3763, 0.4798, 0.8118], ["O", 0.7242, 0.2615, 0.7477], ["O", 0.1935, 0.1723, 0.7498], ["O", 0.9929, 0.9733, 0.9632], ["O", 0.8058, 0.1381, 0.9621], ["Ti", 0.7102, 0.4082, 0.7255], ["Al", 0.8372, 0.6022, 0.789], ["Al", 0.3481, 0.2993, 0.7272], ["O", 0.8115, 0.1431, 0.6477], ["O", 0.5477, 0.0092, 0.7595], ["Al", 0.4835, 0.6228, 0.7368], ["O", 0.4701, 0.592, 0.911], ["O", 0.3708, 0.4433, 0.7516], ["O", 0.5685, 0.4843, 0.8569], ["O", 0.0887, 0.6616, 0.7184], ["O", 0.182, 0.3314, 0.6465], ["O", 0.2396, 0.9788, 0.7036], ["Al", 0.82, 0.9892, 0.6752], ["O", 0.3756, 0.1321, 0.8683], ["Ti", 0.3332, 0.4992, 0.6728], ["O", 0.9658, 0.5192, 0.9615], ["Ti", 0.0052, 0.0432, 0.7349], ["Al", 0.9569, 0.1868, 0.8264], ["O", 0.9978, 0.0262, 0.6475], ["Ti", 0.6667, 0.2166, 0.7886], ["O", 0.1848, 0.8325, 0.9647], ["O", 0.8796, 0.1205, 0.8599], ["O", 0.1415, 0.0799, 0.9065], ["O", 0.5224, 0.3295, 0.7304], ["O", 0.7869, 0.8229, 0.6948], ["O", 0.2096, 0.4914, 0.7018], ["Al", 0.3636, 0.5163, 0.9458], ["Al", 0.4523, 0.8038, 0.834], ["O", 0.3454, 0.1636, 0.9639], ["Ti", 0.5519, 0.4619, 0.8175], ["Al", 0.8324, 0.8338, 0.9425], ["Al", 0.1493, 0.1738, 0.6683], ["O", 0.3284, 0.6346, 0.6478], ["O", 0.501, 0.9691, 0.9625], ["Al", 0.6666, 0.6702, 0.6704], ["O", 0.2943, 0.301, 0.6914], ["O", 0.8558, 0.9363, 0.817], ["Al", 0.0039, 0.4284, 0.7966], ["O", 0.2023, 0.371, 0.9608], ["O", 0.5173, 0.1118, 0.8117], ["Ti", 0.2717, 0.3116, 0.7866], ["O", 0.6638, 0.7208, 0.7495], ["O", 0.6878, 0.4913, 0.9179], ["O", 0.6014, 0.832, 0.8629], ["O", 0.5271, 0.1819, 0.9182], ["Al", 0.5545, 0.4924, 0.8957], ["O", 0.9965, 0.5882, 0.8009], ["O", 0.5099, 0.5227, 0.6474], ["Al", 0.8173, 0.4919, 0.6661], ["Al", 0.279, 0.2105, 0.8849], ["Ti", 0.3471, 0.0163, 0.6708], ["Al", 0.8143, 0.525, 0.9465], ["Al", 0.6792, 0.1717, 0.6701], ["O", 0.3098, 0.7827, 0.8078], ["Al", 0.2589, 0.459, 0.8431], ["O", 0.8012, 0.6391, 0.6463], ["O", 0.6773, 0.3264, 0.646], ["O", 0.3748, 0.702, 0.7462], ["Ti", 0.7257, 0.8357, 0.7877], ["O", 0.6961, 0.4052, 0.7999], ["O", 0.9549, 0.7971, 0.9203], ["Al", 0.3318, 0.8283, 0.9444], ["O", 0.9887, 0.8602, 0.7325], ["O", 0.1872, 0.9491, 0.8213], ["O", 0.7858, 0.3522, 0.6937], ["O", 0.7411, 0.5664, 0.6966], ["Al", 0.1427, 0.8388, 0.7288], ["O", 0.8115, 0.5784, 0.7498], ["O", 0.776, 0.9198, 0.9154], ["Al", 0.8021, 0.7169, 0.7247], ["O", 0.404, 0.3366, 0.9113], ["O", 0.2328, 0.8471, 0.7624], ["Ti", 0.4544, 0.0149, 0.8946]]}, "definitions": "The barrier for holes is the channel's valence edge less the insulator's, and that for electrons is the insulator's conduction edge less the channel's. By our own rule, the glass's valence edge passes over one filled level for every 20 anions, which in oxides usually puts it 0.2 to 0.7 eV under the highest, and with nitrogen can put it further. Its conduction edge passes over up to as many empty levels that are spread over fewer than ten atoms.", "run_times": ["r²SCAN and HSE06 on the channel's crystal (8 atoms): 8 s on 16 vCPUs (Intel Xeon).", "melt, quench and vibrations of the glass with PET-MAD, 6 runs (114 atoms): 2,612 to 3,048 s each on 4 vCPUs (AMD EPYC).", "r²SCAN relaxation of the glass in the DFT code, 6 runs (114 atoms): 104 to 600 s each on 16 vCPUs (AMD EPYC, Intel Xeon).", "levels of the glass in the DFT code, once with HSE06 and twice with dielectric-dependent PBE0, 6 runs (114 atoms): 201 to 953 s each on 16 vCPUs (AMD EPYC).", "melt and quench of the insulator on the channel with PET-MAD, 10 runs (286 atoms): 925 to 2,164 s each on 16 vCPUs (AMD EPYC, Intel Xeon).", "r²SCAN relaxation of the stack in the DFT code, 10 runs (382 atoms): 219 to 510 s each on 16 vCPUs (Intel Xeon)."]}